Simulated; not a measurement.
{"defect": "C in place of Si (an antisite)", "place": "3.7 Å into the 4H-SiC from interface 1, 4H-SiC(11-20) under nitrided SiO₂", "stack": "nitrided SiO₂ on 4H-SiC(11-20)", "series": ["C on the Si site of 4H-SiC in a stack of nitrided SiO₂ on 4H-SiC(11-20), by its depth at interface 1, 4H-SiC(11-20) under nitrided SiO₂"], "model": "The clean cell has 251 atoms and is 10.7 × 10.1 Å in the plane. It repeats 15 Å of 4H-SiC and 12 Å of amorphous SiO₂, with no vacuum. In the plane the 4H-SiC has r²SCAN's lattice constant (a = 3.078 Å). The film is one small, fully bonded network of about 2.3 g/cm³, which stands in for the glass. Each face has seven Si–O and one C–Si bonds to the film, with six threefold N atoms in place of C. The cell is one of 48 networks that were annealed by switching bonds under a model of springs, with four H atoms on chosen sorts of site. The learned potential PET-MAD relaxed the lowest, and r²SCAN chose among eight for a low energy, a clean gap, a small field in the channel and a usual density. The cell was aged until 47 anneals and pushes with PET-MAD proposed nothing that r²SCAN put 0.01 eV lower. r²SCAN then relaxed its atoms and its period. A real interface has many local structures, and this is only one.", "method": "Plane-wave PAW DFT in our DFT code, with waves that fade out about a cutoff of 510 eV and end at 561, the one k-point (¼, ¼, ¼) and 0.01 eV of Gaussian smearing. The meta-GGA r²SCAN and the screened hybrid HSE06 each relaxed all the atoms, at a fixed lattice. The learned potential PET-MAD, which knows no charge, relaxed 54 starts near this site and proposed 14 forms. Rough neutral single points, and then the relaxed states' orbitals, suggested which charges could be stable with the Fermi level between about -0.2 and 3.4 eV on HSE06's scale below. No charge past ±4 was tried, nor past ±2 in a cell that differs from the clean one only by an O atom or an added H. r²SCAN relaxed the likeliest forms, and some that were built by rule, with the charge +2, +1, 0, −1 or −2. In each charge that it held, it also relaxed any new form among the lowest two that another learned potential found from those forms and 32 or more distortions. That search had two rounds, whose starts and forms are counted together, repeats included. The second had more and other distortions, and handed up to twice as many forms to r²SCAN. HSE06 relaxed the lowest of them and further starts, with the charge +2, +1, 0, −1 or −2. Each charge's lowest state was then solved again, in every functional, with a free spin and a search for lower electronic states. A charge counts only if it stays at the defect. Its periodic images are removed by this study's own solution of Komsa and Pasquarello's model, with a Gaussian charge and a fitted dipole between layers of calculated permittivity, lined up at the far atoms. As a check, HSE06 relaxed each state again in a cell of twice the area, without that search. A layer's band edges are calculated apart, in the same functional on a k-mesh, and lined up by the potential at its inner atoms. They are the bulk material's, and lack a thin layer's confinement, though a monolayer's are those of the lone sheet. A crystal's have r²SCAN's shift from spin–orbit coupling, which nothing else has, and a glass's lie in the tails of its bands. No energy has vibrations or temperature.", "known_errors": "Against 10 measured levels of dangling bonds at Si and SiC under SiO₂, HSE06 was 0.58 eV off on average (28% of the gap). That failed our check, as it did no better between like cases than predicting no change. On Si its +1/0 levels were on average 0.31 eV too low (28%), and its 0/−1 levels 0.13 eV too high (12%). On SiC those of a C adatom over a second-layer C, which may not be the measured centre, were 2.01 eV too high (62%). On the hollow site, which was tried afterwards, its +1/0 level was 0.43 eV too low (13%), and its 0/−1 level 0.92 eV too high (28%). Against 46 measured levels of main-group defects in bulk crystals, placed in the middle of such stacks' channels, HSE06 gave a value for 43, and was 0.13 eV off on average (7% of the gap). That missed our marks, but beat predicting no change between like cases. Against 24 measured levels of transition metals placed likewise, HSE06 was 0.18 eV off on average (13% of the gap). That passed our check. Against 9 measured levels in insulators, which are less surely assigned, HSE06 gave a value for 7, and was 0.54 eV off on average (8% of the insulator's calculated gap), mostly too low. That missed our marks, but beat predicting no change between like cases. Against 36 measured valence offsets at insulators, HSE06 was 0.73 eV off on average (36% of their size), mostly too low. That missed our marks, but beat predicting no change between like cases. HSE06's isotropic hyperfine couplings were a median of 22% from 9 measured ones. That missed our marks, but beat predicting no change between like cases. A 4×4 k-mesh moved r²SCAN's formation energies of seven defects by up to 0.03 eV (about 1%) in a stack on Si that is 12 Å wide, and a Si vacancy's by 0.18 eV (about 5%) in one of 11 Å. The search for forms had one round unless the method says two, and it can miss a lower one, above all in a glass. After one round, a harder search put some charge over 0.1 eV lower in r²SCAN in 18 of 70 random defects, by 0.55 eV on average (19% of those formation energies) and up to 1.3. After two, a third round did so in 8 of 50 others, by 0.47 eV on average (23% of those formation energies) and up to 1.0. A state with fewer than two unpaired electrons had our DFT code's light search for lower electronic states, and its standard one lowered none of 180 such states. In 139 defects, VASP's r²SCAN levels on the same structures differed by 0.02 eV on average (0.8% of the first layer's HSE06 gap).", "notes": ["At a level outside the gap of 4H-SiC, one of the two charges would in time give its carrier to those bands. It stays at the defect here, since this thin cell's gap is wider or its own atoms hold it."], "conventions": "Edges, levels and orbitals count from each functional's own valence edge of 4H-SiC, where that layer comes nearest to the defect. A formation energy has the Fermi level there, and exchanges atoms with graphite and Si. A solid element has its r²SCAN structure, a dense k-mesh, and no spin unless it's Cr, Mn, Fe, Co or Ni. Atoms keep their numbers in the clean stack. The near atoms' places count from the defect's centre, with z across the layers. Each is at its periodic image nearest that, so a bond may cross the cell's edge. An IAO charge is an atom's charge in our DFT code's intrinsic atomic orbitals. A distortion includes any shift of whole layers against each other, which so small a cell can exaggerate.", "the_site_in_the_clean_stack_in_HSE06": {"atoms": [{"atom": "Si115", "bonds_angstrom": ["C 1.881", "C 1.894", "C 1.897", "C 1.938"], "bond_angles_degrees": [108.5, 108.6, 108.7, 110.2, 110.2, 110.5], "iao_charge": 1.04}]}, "band_edges_eV": {"HSE06": {"4H-SiC": {"valence": 0.0, "conduction": 3.13}, "amorphous SiO₂": {"valence": -2.54, "conduction": 4.94}}, "HISS": {"4H-SiC": {"valence": 0.0, "conduction": 3.67}, "amorphous SiO₂": {"valence": -2.92, "conduction": 5.62}}, "TASK": {"4H-SiC": {"valence": 0.0, "conduction": 2.96}, "amorphous SiO₂": {"valence": -2.37, "conduction": 6.13}}, "r²SCAN": {"4H-SiC": {"valence": 0.0, "conduction": 2.6}, "amorphous SiO₂": {"valence": -2.12, "conduction": 4.24}}, "G₀W₀ from HSE06, in the bulk crystal, on HSE06's scale, with no like correction to the defect's levels": {"known_error": "G₀W₀'s edges aren't shown to be better than the hybrids'. It has no vertex terms or vibrations, its gap of Si is 1.41 eV, or 26% over the 1.12 measured at room temperature, and a start from r²SCAN made seven crystals' gaps 6 to 15% narrower.", "4H-SiC": {"valence": -0.68, "conduction": 3.01}}}, "lowest held charges as the Fermi level rises through the gap of 4H-SiC": {"HSE06": ["+1", "0"], "HISS": ["+1", "0", "−1"], "TASK": ["0", "−1"], "r²SCAN": ["0"]}, "charge_transition_levels": [{"charges": "+1/0", "eV": {"HSE06": 0.11, "HISS": 0.47, "TASK": -0.19, "r²SCAN": -0.08}, "against 4H-SiC": {"in the gap": ["HSE06", "HISS"], "under the valence edge": ["TASK", "r²SCAN"]}, "in_HSE06": {"both_charges_can_be_the_lowest": true, "mass_weighted_distortion_angstrom_root_u": 4.5, "note": "The two charges differ in their bonds, so the distortion and any relaxation energy include that rebonding, which may have a barrier.", "from the edges of 4H-SiC, eV": {"over_valence": 0.11, "under_conduction": 3.03}, "from the edges of amorphous SiO₂, eV": {"over_valence": 2.64, "under_conduction": 4.83}, "at the fixed atoms of charge +1": {"vertical_level_eV": 1.38, "relaxation_energy_eV": 1.27}, "eV in a cell of twice the area": 0.09}}, {"charges": "0/−1", "eV": {"HSE06": 3.18, "HISS": 3.45, "TASK": 2.9, "r²SCAN": 2.61}, "against 4H-SiC": {"over the conduction edge": ["HSE06", "r²SCAN"], "in the gap": ["HISS", "TASK"]}, "in_HSE06": {"both_charges_can_be_the_lowest": true, "mass_weighted_distortion_angstrom_root_u": 4.5, "note": "The two charges differ in their bonds, so the distortion and any relaxation energy include that rebonding, which may have a barrier.", "from the edges of 4H-SiC, eV": {"over_valence": 3.18, "under_conduction": -0.04}, "from the edges of amorphous SiO₂, eV": {"over_valence": 5.71, "under_conduction": 1.76}, "at the fixed atoms of charge −1": {"vertical_level_eV": 2.08, "relaxation_energy_eV": 1.1}, "eV in a cell of twice the area": 3.25}}, {"charges": "−1/−2", "eV": {"HSE06": 3.4, "HISS": 3.89, "TASK": 3.15, "r²SCAN": 3.03}, "against 4H-SiC": {"over the conduction edge": ["HSE06", "HISS", "TASK", "r²SCAN"]}, "in_HSE06": {"both_charges_can_be_the_lowest": true, "mass_weighted_distortion_angstrom_root_u": 1.4, "from the edges of 4H-SiC, eV": {"over_valence": 3.4, "under_conduction": -0.26}, "from the edges of amorphous SiO₂, eV": {"over_valence": 5.93, "under_conduction": 1.54}, "at the fixed atoms of charge −2": {"vertical_level_eV": 2.56, "relaxation_energy_eV": 0.84}, "eV in a cell of twice the area": 3.45}}], "U = E(q+1) + E(q−1) − 2E(q), in eV, by q": {"0": {"HSE06": 3.07, "HISS": 2.98, "TASK": 3.09, "r²SCAN": 2.69}, "−1": {"HSE06": 0.22, "HISS": 0.45, "TASK": 0.25, "r²SCAN": 0.41}}, "charge_states": [{"charge": "+1", "formation_energy_eV": {"HSE06": 4.02, "HISS": 4.03, "r²SCAN": 4.24}, "in_HSE06": {"net_spin_moment_mu_B": 1, "atoms": [{"atom": "C252", "bonds_angstrom": {"C128": 1.513, "C102": 1.515, "C116": 1.525}, "bond_angles_degrees": [118.7, 119.4, 119.7], "iao_charge": 0.18}, {"atom": "C134", "bonds_angstrom": {"Si135": 1.845, "Si133": 1.862, "Si147": 1.868}, "bond_angles_degrees": [114.0, 120.3, 121.9], "iao_charge": -0.86, "iao_charge_in_the_clean_stack": -1.07}], "new_bonds_angstrom": {"C102–C252": 1.52, "C116–C252": 1.52, "C128–C252": 1.51}, "largest_move_of_a_host_atom_angstrom": {"within 5 Å": 0.42, "beyond": 0.14}, "hirshfeld_spins": {"C134": 0.57}, "hyperfine_couplings_MHz": [{"atom": "C134", "isotope": "C-13", "isotropic": 67.5, "principal_values": [3.6, 4.0, 195.0]}, {"atom": "C154", "isotope": "C-13", "isotropic": 29.9, "principal_values": [23.3, 23.5, 42.9]}, {"atom": "Si135", "isotope": "Si-29", "isotropic": 36.0, "principal_values": [35.0, 35.3, 37.8]}, {"atom": "Si147", "isotope": "Si-29", "isotropic": 29.1, "principal_values": [26.4, 29.5, 31.4]}], "localised_orbitals": [{"eV": 1.27, "spin": "down", "filling": 0.0, "share_on_the_near_atoms": 0.72, "largest_shares": {"C134": 0.32, "C252": 0.14}}, {"eV": 1.99, "spin": "up", "filling": 0.0, "share_on_the_near_atoms": 0.78, "largest_shares": {"C252": 0.34, "C102": 0.06, "C128": 0.06}}, {"eV": 2.38, "spin": "down", "filling": 0.0, "share_on_the_near_atoms": 0.69, "largest_shares": {"C134": 0.25, "C252": 0.22}}], "included_correction_for_periodic_images_eV": 0.07, "near_atoms_angstrom": {"C252": [-0.22, 0.16, -0.43], "C128": [-1.53, -0.52, -0.09], "C116": [-0.06, 1.65, -0.14], "C102": [0.75, -0.52, -1.38], "C134": [1.09, -0.77, 1.96], "Si129": [0.84, 2.36, 1.51], "Si143": [-2.54, 0.02, 1.52], "Si127": [-1.67, -2.49, -0.06], "Si103": [2.63, 0.05, -1.5], "Si101": [0.87, -2.49, -1.53], "Si125": [-1.81, 2.48, -0.02], "Si97": [0.89, 2.5, -1.59], "Si111": [-2.66, 0.04, -1.61], "Si83": [-0.04, 0.05, -3.12], "Si135": [2.72, 0.0, 1.58], "Si133": [0.99, -2.58, 1.55], "Si147": [-0.09, -0.01, 3.2]}}, "change of HSE06's formation energy in a cell of twice the area, eV": 0.01, "higher_forms_without_the_electronic_search": {"r²SCAN": [{"eV_higher": 0.66, "net_spin_moment_mu_B": 1, "new_bonds_angstrom": {"C116–C252": 1.56, "C128–C252": 1.53, "C134–C252": 1.59}}, {"eV_higher": 0.77, "net_spin_moment_mu_B": 1, "new_bonds_angstrom": {"C102–C252": 1.56, "C116–C252": 1.57, "C134–C252": 1.59}}]}}, {"charge": "0", "formation_energy_eV": {"HSE06": 4.13, "HISS": 4.5, "r²SCAN": 4.16}, "in_HSE06": {"net_spin_moment_mu_B": 0, "atoms": [{"atom": "C252", "bonds_angstrom": {"C128": 1.651, "C102": 1.668, "C116": 1.683, "C134": 1.734}, "bond_angles_degrees": [108.9, 109.0, 109.2, 109.5, 109.8, 110.4], "iao_charge": 0.09}], "new_bonds_angstrom": {"C102–C252": 1.67, "C116–C252": 1.68, "C128–C252": 1.65, "C134–C252": 1.73}, "largest_move_of_a_host_atom_angstrom": {"within 5 Å": 0.23, "beyond": 0.08}, "included_correction_for_periodic_images_eV": 0.0, "near_atoms_angstrom": {"C252": [0.0, 0.0, 0.0], "C128": [-1.56, -0.55, -0.02], "C102": [0.8, -0.55, -1.36], "C116": [-0.01, 1.68, -0.02], "C134": [0.82, -0.57, 1.42], "Si129": [0.84, 2.44, 1.52], "Si127": [-1.69, -2.48, -0.03], "Si143": [-2.58, 0.0, 1.53], "Si135": [2.63, 0.04, 1.48], "Si111": [-2.6, 0.02, -1.54], "Si83": [-0.01, 0.02, -3.02], "Si125": [-1.77, 2.46, 0.01], "Si97": [0.88, 2.47, -1.53], "Si103": [2.64, 0.02, -1.5], "Si133": [0.94, -2.5, 1.46], "Si147": [-0.11, 0.03, 3.04], "Si101": [0.89, -2.48, -1.53]}}, "change of HSE06's formation energy in a cell of twice the area, eV": -0.01}, {"charge": "−1", "formation_energy_eV": {"HSE06": 7.31, "HISS": 7.94, "r²SCAN": 6.77}, "in_HSE06": {"net_spin_moment_mu_B": 1, "atoms": [{"atom": "C252", "bonds_angstrom": {"C128": 1.559, "C116": 1.565, "C102": 1.567}, "bond_angles_degrees": [119.1, 119.2, 119.5], "iao_charge": -0.02}], "new_bonds_angstrom": {"C102–C252": 1.57, "C116–C252": 1.57, "C128–C252": 1.56}, "largest_move_of_a_host_atom_angstrom": {"within 5 Å": 0.33, "beyond": 0.16}, "hirshfeld_spins": {"C252": 0.45}, "hyperfine_couplings_MHz": [{"atom": "C252", "isotope": "C-13", "isotropic": 127.5, "principal_values": [65.6, 65.6, 251.2]}, {"atom": "Si111", "isotope": "Si-29", "isotropic": -65.0, "principal_values": [-72.2, -62.1, -60.8]}, {"atom": "Si83", "isotope": "Si-29", "isotropic": -51.2, "principal_values": [-57.5, -48.8, -47.4]}, {"atom": "C134", "isotope": "C-13", "isotropic": 40.3, "principal_values": [33.2, 33.4, 54.4]}], "localised_orbitals": [{"eV": 0.9, "spin": "up", "filling": 1.0, "share_on_the_near_atoms": 0.67, "largest_shares": {"C134": 0.41, "C252": 0.07}}, {"eV": 1.2, "spin": "down", "filling": 1.0, "share_on_the_near_atoms": 0.65, "largest_shares": {"C134": 0.51}}, {"eV": 2.23, "spin": "up", "filling": 1.0, "share_on_the_near_atoms": 0.75, "largest_shares": {"C252": 0.32, "C134": 0.15}}], "included_correction_for_periodic_images_eV": 0.03, "near_atoms_angstrom": {"C252": [-0.24, 0.16, -0.46], "C128": [-1.59, -0.53, -0.11], "C116": [-0.06, 1.68, -0.13], "C102": [0.75, -0.53, -1.45], "C134": [1.05, -0.74, 1.88], "Si129": [0.83, 2.32, 1.49], "Si143": [-2.52, -0.02, 1.5], "Si127": [-1.67, -2.47, -0.04], "Si103": [2.61, 0.02, -1.48], "Si101": [0.88, -2.46, -1.51], "Si125": [-1.79, 2.48, -0.03], "Si97": [0.86, 2.5, -1.57], "Si83": [-0.03, 0.03, -3.09], "Si111": [-2.65, 0.02, -1.58], "Si133": [0.99, -2.51, 1.56], "Si147": [-0.05, -0.05, 3.11], "Si135": [2.67, -0.04, 1.61]}}, "change of HSE06's formation energy in a cell of twice the area, eV": 0.06, "higher_forms_without_the_electronic_search": {"r²SCAN": [{"eV_higher": 0.62, "net_spin_moment_mu_B": 1, "new_bonds_angstrom": {"C116–C252": 1.59, "C128–C252": 1.58, "C134–C252": 1.61}}, {"eV_higher": 0.83, "net_spin_moment_mu_B": 1, "new_bonds_angstrom": {"C102–C252": 1.59, "C128–C252": 1.58, "C134–C252": 1.63}}]}}, {"charge": "−2", "formation_energy_eV": {"HSE06": 10.7, "HISS": 11.83, "r²SCAN": 9.8}, "in_HSE06": {"net_spin_moment_mu_B": 0, "atoms": [{"atom": "C252", "bonds_angstrom": {"C116": 1.584, "C128": 1.591, "C102": 1.597}, "bond_angles_degrees": [118.2, 118.9, 120.0], "iao_charge": -0.26}], "new_bonds_angstrom": {"C102–C252": 1.6, "C116–C252": 1.58, "C128–C252": 1.59}, "largest_move_of_a_host_atom_angstrom": {"within 5 Å": 0.35, "beyond": 0.17}, "localised_orbitals": [{"eV": 1.59, "spin": "both", "filling": 1.0, "share_on_the_near_atoms": 0.64, "largest_shares": {"C134": 0.54}}, {"eV": 2.63, "spin": "both", "filling": 1.0, "share_on_the_near_atoms": 0.75, "largest_shares": {"C252": 0.33, "C102": 0.06, "Si83": 0.06, "C128": 0.05}}], "included_correction_for_periodic_images_eV": 0.21, "near_atoms_angstrom": {"C252": [-0.37, 0.23, -0.71], "C116": [-0.07, 1.69, -0.16], "C128": [-1.61, -0.56, -0.11], "C102": [0.8, -0.56, -1.46], "C134": [1.06, -0.75, 1.9], "Si129": [0.82, 2.29, 1.47], "Si143": [-2.51, -0.03, 1.49], "Si127": [-1.67, -2.46, -0.04], "Si83": [-0.07, 0.06, -2.98], "Si103": [2.61, 0.0, -1.48], "Si101": [0.89, -2.46, -1.51], "Si111": [-2.59, 0.03, -1.58], "Si125": [-1.79, 2.49, -0.05], "Si97": [0.86, 2.51, -1.58], "Si147": [-0.05, -0.06, 3.11], "Si133": [0.99, -2.51, 1.56], "Si135": [2.68, -0.06, 1.61]}}, "change of HSE06's formation energy in a cell of twice the area, eV": 0.12, "higher_forms_without_the_electronic_search": {"r²SCAN": [{"eV_higher": 0.65, "net_spin_moment_mu_B": 0, "new_bonds_angstrom": {"C116–C252": 1.6, "C128–C252": 1.6, "C134–C252": 1.63}}, {"eV_higher": 0.89, "net_spin_moment_mu_B": 0, "new_bonds_angstrom": {"C102–C252": 1.62, "C128–C252": 1.61, "C134–C252": 1.66}}]}}], "to_add_to_HSE06's_formation_energies_eV": {"with Si from 4H-SiC that is in equilibrium with the element C": -0.55, "with C from 4H-SiC that is in equilibrium with the element Si": 0.55}, "HSE06's levels beyond that range, without the electronic search, eV": {"+2/+1": -0.67}, "agreement_of_the_functionals": {"formation_energies_of_one_sign": "4 of 4"}, "run_times": ["r²SCAN relaxation in our DFT code, 22 runs (251 atoms): 35 to 231 s each on 16 vCPUs (AMD EPYC, AMD EPYC 9755, Intel Xeon).", "search of the defect's forms with the learned potential PET-MAD, 2 runs (251 atoms): 363 to 383 s each on 16 vCPUs (AMD EPYC, Intel Xeon).", "r²SCAN single point with a search for lower states in our DFT code, 6 runs (251 atoms): 76 to 461 s each on 16 vCPUs (AMD EPYC, Intel Xeon, Intel Xeon 6975P-C).", "r²SCAN rough single points on the proposed forms in our DFT code, 4 runs (251 atoms): 47 to 99 s each on 16 vCPUs (AMD EPYC, AMD EPYC 9755, Intel Xeon Platinum 8488C).", "relaxations with a learned potential, and not DFT, 9 runs (251 atoms): 6 to 14 s each on one shared H100.", "HSE06 relaxation in our DFT code, 6 runs (251 atoms): 246 to 833 s each on 16 vCPUs (AMD EPYC, AMD EPYC 9755, Intel Xeon, Intel Xeon 6975P-C).", "HSE06 single point with a search for lower states in our DFT code (251 atoms): 25 s on one H200.", "HSE06 single point with a search for lower states in our DFT code, 4 runs (251 atoms): 950 to 1,595 s each on 16 vCPUs (AMD EPYC, Intel Xeon).", "HISS single point with a search for lower states in our DFT code, 4 runs (251 atoms): 41 to 43 s each on one H100.", "HISS single point with a search for lower states in our DFT code (251 atoms): 45 s on one H200.", "TASK single point with a search for lower states in our DFT code, 4 runs (251 atoms): 10 to 12 s each on one H100.", "TASK single point with a search for lower states in our DFT code (251 atoms): 71 s on 16 vCPUs (AMD EPYC).", "HSE06 single point with a search for lower states in our DFT code, 3 runs (251 atoms): 27 to 46 s each on one H100.", "HSE06 relaxation in our DFT code (502 atoms): 31 s on one H200.", "HSE06 relaxation in our DFT code, 4 runs (502 atoms): 26 to 47 s each on one H100."]}